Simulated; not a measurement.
{"formula": "RbLaPtO3", "space_group": "C2/m", "property": "band gap", "method": {"name": "HSE06, without phonons or spin–orbit coupling, but for the values that name the coupling", "program": "dft", "known_error": "We have no test on such crystals, and in our tests on nine compounds of Pd, Pt or Ir without moments, none an oxide, fluoride or chloride, HSE06 missed the measured gap by 0.3 eV on average, either way."}, "notes": ["The change that spin–orbit coupling makes to the gap is from HSE06 made self-consistent with it.", "Coordinates of k are in the reciprocal axes of the conventional cell."], "values": {"band_gap_eV": 2.23, "gap_type": "indirect", "valence_top_at": "zone-boundary point k = (0.5, 0.5, 0)", "conduction_bottom_at": "zone-boundary point k = (1, 0, 0)", "least_direct_gap_eV": 2.81, "least_direct_gap_at": "zone-boundary point k = (0.5, 0.5, 0)", "band_gap_with_spin_orbit_eV": 2.28, "least_direct_gap_with_spin_orbit_eV": 2.68}, "structure": {"cell": {"a": 13.525, "b": 3.992, "c": 7.918, "beta": 105.54}, "sites": [["Rb", "4i", 0.1388, 0, 0.0611], ["La", "4i", 0.1507, 0, 0.5806], ["Pt", "4i", 0.4918, 0, 0.7144], ["O", "4i", 0.0073, 0, 0.3171], ["O", "4i", 0.3327, 0, 0.6307], ["O", "4i", 0.3512, 0, 0.2277]], "relaxed_in": "r²SCAN", "starting_structure": "a calculated one from the Alexandria database"}, "ground_state": {"method": "r²SCAN", "program": "dft", "energy_above_hull_meV_per_atom": 28, "band_gap_eV": 0.89, "band_gap_with_spin_orbit_eV": 0.92, "magnetic_order": "none"}, "run_times": {"this_property": ["HSE06 single point with band energies, 2 runs (12 atoms): 13 s (25 k-points, bands at 2 k-points) and 37 s (80 k-points, bands at 5 k-points) on 16 vCPUs (Intel Xeon).", "HSE06+SOC single point with band energies (12 atoms, 25 k-points, bands at 2 k-points): 72 s on 16 vCPUs (Intel Xeon).", "Together these used 33 vCPU-minutes."]}}